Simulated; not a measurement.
{"formula": "SrMn2(PO4)2", "space_group": "R-3", "property": "refractive index and optical absorption", "method": {"name": "r²SCAN+U by independent particles, moved to HSE06's gap, without excitons, local fields, phonons or spin–orbit coupling", "program": "dft", "known_error": "We have no test on magnets, and in our tests on 54 other crystals with direct gaps over 1.2 eV, it missed the refractive index measured below the gap by 3% on average."}, "notes": ["In a magnet one shift for all transitions is crude, and those within an ion's own shell, which colour many such crystals, are missing.", "The onsets share the error of HSE06's gap. We have no test on such salts of divalent manganese, and in our tests on ten ionic halides without moments, to which it gave 4 to 6 eV, HSE06 was 1.1 to 2.6 eV narrower than the measured band gap.", "The remaining notes are on the crystal's structure and ground state.", "In our tests on oxides of divalent Mn or Ni, the gap in r²SCAN with a U was mostly too narrow, by up to 1.8 eV.", "r²SCAN+U can choose the wrong magnetic order, or give one to a crystal that really has none."], "caution": "The crystal's structure or ground state is in some doubt; see the notes after the results.", "values": {"refractive_index_at_long_wavelengths": 1.74, "electronic_permittivity": 3.02, "refractive_index_at_589_nm": 1.76, "refractive_index_at_589_nm_by_polarisation": {"across c": 1.76, "along c": 1.75}, "birefringence_at_long_wavelengths": 0.007, "birefringence_at_589_nm": 0.007, "abbe_number": 61, "onset_of_direct_absorption_at_1_per_μm_eV": 6.03, "onset_above_band_gap_eV": 0.33, "onset_of_direct_absorption_at_10_per_μm_eV": 6.31, "direct_absorption_at_589_nm_per_μm": 0, "efficiency_of_an_ideal_solar_cell_0.5_μm_thick_by_direct_absorption_percent": 0.0}, "structure": {"cell": {"a": 4.964, "c": 21.474}, "sites": [["Sr", "3a", 0, 0, 0], ["Mn", "6c", 0, 0, 0.1782], ["P", "6c", 0, 0, 0.4164], ["O", "6c", 0, 0, 0.3463], ["O", "18f", 0.0233, 0.3884, 0.2255]], "relaxed_in": "r²SCAN+U (U = 1.7 eV on Mn)", "starting_structure": "a calculated one from the Open Quantum Materials Database"}, "ground_state": {"method": "r²SCAN+U", "program": "dft", "energy_above_hull_meV_per_atom": 36, "magnetic_order": "antiferromagnetic"}, "notes_on_the_results": {"notes": ["Every transition is moved up by 1.04 eV, which makes the least direct gap 5.86 eV, as in HSE06. The band gap in HSE06 is 5.70 eV, and without phonons nothing is absorbed between the two.", "The transition across r²SCAN+U's least direct gap, at Γ, is weak: its Kane energy 2|p|²/m is 0.06 eV, as a mean over polarisations (0.09 across c and 0.00 along c). That is summed over the 2 transitions within about 0.03 eV of the lowest. The first transition at that point whose mean Kane energy is 1 eV or more lies 2.14 eV higher.", "The polarisations' onsets lie close together: their spread, from where one reaches 1 per μm to where all do, is 0.02 eV.", "Up to 13 eV, the mean ε₂, smoothed by 0.1 eV, has peaks of 0.59 at 6.4 eV, 1.1 at 7.3 eV, 2.9 at 9.5 eV and 3.4 at 10.2 eV.", "The remaining notes are on the crystal's structure and ground state.", "The crystal lies 36 meV per atom above another structure of this formula, one from the Materials Project in space group P-1."]}, "run_times": {"this_property": ["HSE06 single point with band energies (13 atoms, 32 k-points, bands at 3 k-points, spin-polarised): 30 s on 16 vCPUs (AMD EPYC).", "r²SCAN+U single point with independent-particle optics (13 atoms, 256 k-points, 100 bands, k·p interpolation between the k-points, spin-polarised): 32 s on 16 vCPUs (AMD EPYC).", "r²SCAN+U single point with independent-particle optics (13 atoms, 256 k-points, 1 k-point for the optics, 39 empty bands, spin-polarised): 39 s on 16 vCPUs (AMD EPYC).", "Together these used 27 vCPU-minutes."]}}